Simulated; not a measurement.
{"formula": "Co4GaS8", "space_group": "F-43m", "property": "relaxed structure and formation energy", "method": {"name": "r²SCAN", "program": "dft", "known_error": "On magnetic metals in our tests, it missed measured formation enthalpies by 0.08 eV per atom and volumes by 2% on average. Its competing phases and elements may have used any of our builds. Put on one zero, their energies agreed within 0.13 meV per atom in nine of ten, but about one magnetic run in fifty ended in another state."}, "notes": ["The hull is built from a list of measured and predicted phases of these elements, in the same method. Most of those were relaxed by a learned potential and then loosely by DFT, which in a few left the potential's cell as it was.", "In our tests the cohesive energies of 22 transition metals missed by 0.4 eV per atom on average, and a compound carries its elements' errors in proportion.", "The states at the Fermi level are averaged over about 0.1 eV.", "A label such as S1 counts that element's sites, in the structure's order.", "Our list of phases has no other structure of this formula, so none was compared."], "caution": "Some of these results are doubtful; see the notes after them.", "structure": {"cell": {"a": 9.529}, "sites": [["Co", "16e", 0.3793, 0.3793, 0.3793], ["Ga", "4a", 0, 0, 0], ["S", "16e", 0.1383, 0.1383, 0.1383], ["S", "16e", 0.6109, 0.6109, 0.6109]], "relaxed_in": "r²SCAN", "before_relaxation": {"source": "a guess, made by putting other elements into a structure that a learned potential had relaxed, and scaling its cell", "space_group": "F-43m", "cell": {"a": 9.552}, "sites": [["Co", "16e", 0.3854, 0.3854, 0.3854], ["Ga", "4a", 0, 0, 0], ["S", "16e", 0.1373, 0.1373, 0.1373], ["S", "16e", 0.6186, 0.6186, 0.6186]]}}, "values": {"formation_energy_eV_per_atom": -0.519, "energy_above_hull_meV_per_atom": 42, "cohesive_energy_eV_per_atom": 4.01, "band_gap_eV": 0.0, "states_at_fermi_level_per_eV_per_atom": 0.77, "unenhanced_sommerfeld_coefficient_mJ_per_K2_per_mol_of_atoms": 1.82, "density_g_per_cm3": 4.31, "volume_Å3_per_atom": 16.64, "magnetic_order": "ferromagnetic", "kind_of_order_is_decided_in_this_method": false, "net_moment_μB_per_formula_unit": 0.97, "dimensions_of_bonding": 3, "is_polar": false, "nearest_neighbours_Å": {"Co–S": 2.21, "Ga–S": 2.28}, "neighbours": {"Co": "6 S (3 at 2.21 and 3 at 2.31 Å) [CoS₆ octahedron, angles 81 to 97°]", "Ga": "4 S at 2.28 Å [GaS₄ tetrahedron]", "S1": "1 Ga at 2.28 Å and 3 Co at 2.31 Å", "S2": "3 Co at 2.21 Å"}, "shortest_distances_of_other_pairs_Å": {"Co–Co": 3.25, "Co–Ga": 3.96}, "lowest_mixture_of_other_formulas": [{"formula": "CoS2", "space_group": "Pa-3", "share_of_atoms": 0.404, "formation_energy_eV_per_atom": -0.46, "structure_is_from": "the Materials Project"}, {"formula": "Co3S4", "space_group": "Fd-3m", "share_of_atoms": 0.404, "formation_energy_eV_per_atom": -0.541, "structure_is_from": "the Materials Project"}, {"formula": "Ga2S3", "space_group": "Cc", "share_of_atoms": 0.192, "formation_energy_eV_per_atom": -0.813, "structure_is_from": "the Materials Project"}], "energy_above_that_mixture_meV_per_atom": 42}, "notes_on_the_results": {"notes": ["DFT reaches this structure both by itself and after a learned potential has taken the relaxation's first steps. No distortion of lower symmetry was looked for, except any that an order of spins or orbitals brings, so the crystal may be unstable against one.", "Through its 6 S, Co shares edges with 6 Co, and corners with 3 Ga. Through its 4 S, Ga shares corners with 12 Co.", "The formation energy is relative to ferromagnetic fcc Co (lower in r²SCAN than its usual form), α-Ga and orthorhombic S₈.", "The magnetic order is undecided, since the lowest states are too close to rank with confidence. DFT often gives a metal weak moments that the real one lacks, so this one's may not be real.", "Its Fermi level lies less than 0.1 eV below a gap of about 0.8 eV, with 1 hole between them for every 13 atoms."]}, "run_times": {"relaxation_and_ground_state": ["The learned potential PET-OMat, first guess at the structure, which DFT may not use (13 atoms): 10 s on 4 vCPUs (Intel Xeon).", "r²SCAN single point, 7 runs (13 atoms): from 9 s (6×6×6 k-mesh, light settings) to 27 s (432 k-points, spin-polarised) on 4 vCPUs (AMD EPYC), summing to 2.2 min.", "r²SCAN single point, 8 runs (spin-polarised, light settings): from 14 s (13 atoms, 6×6×6 k-mesh) to 27 s (26 atoms, 108 k-points) on 16 vCPUs, summing to 2.7 min.", "r²SCAN relaxation (13 atoms, 6×6×6 k-mesh, spin-polarised, 7 steps): 16 s on 16 vCPUs (AMD EPYC).", "r²SCAN relaxation (13 atoms, 4×4×4 k-mesh, spin-polarised, 5 steps): 26 s on 4 vCPUs (AMD EPYC).", "r²SCAN single point with band energies, 2 runs (13 atoms, 432 k-points, spin-polarised): 12 s (bands at 13 k-points) and 17 s (bands at 45 k-points) on 16 vCPUs (AMD EPYC).", "r²SCAN single point with band energies (13 atoms, 432 k-points, bands at 7 k-points, spin-polarised): 28 s on 4 vCPUs (AMD EPYC).", "Together these used 69 vCPU-minutes."]}}